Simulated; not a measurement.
{"subject": "Segregation of Ru to the coincidence interface of Cu(111) with O-terminated α-quartz SiO2(0001)", "series": ["Guests at the coincidence interface of Cu(111) with O-terminated α-quartz SiO2(0001), in which the guest changes", "Ru at the interfaces of Cu (fcc), in which the other material or the faces that meet changes"], "method": "Plane-wave PAW r²SCAN, at a cutoff of 540 eV, with no spin–orbit coupling, zero-point energy or entropy. The periodic cell has 138 sites and one guest for every 0.66 nm² of the interface, 8.8 Å from its images. Its size is fixed, and its second interface, whose atoms are held, is 14.3 Å away across the Cu. The learned potential PET-MAD proposed forms at the interface from 24 starts. r²SCAN relaxed 7 of those forms, mostly the likeliest to be lowest. The perfect crystal, in a cell of 108 sites, was searched likewise. The starts had the guest both on sites and in holes, and an atom that it replaces goes to the perfect crystal. A guest beside a vacancy wasn't tried, and a large one may lie lower there. Nor was it tried on the sites of the SiO2 or inside that, where it may lie lower. Relaxations ran to 0.015 eV/Å, looser than the program's default, on 6 k-points with a Gaussian smearing of 0.25 eV. Each energy is a single point on 36 k-points, at a smearing of 0.15 eV, with a search for lower electronic states, extrapolated to no smearing. In those the program solves a few k-points and interpolates to the rest, which isn't its default, and the search's trials take a coarser mesh. The other cells' meshes are about as dense. The other methods are such single points on r²SCAN's lowest structures, scaled to their own volume of Cu: PBEsol (510 eV, lengths × 0.9964) and RPBE (510 eV, lengths × 1.0269). Neighbours are an element's atoms up to 1.25 times as far as its nearest. A segregation energy is a form's energy less that of the guest's lowest form in the perfect crystal, so a negative one means that the interface binds it. Whether the guest would dissolve or precipitate isn't tested.", "known_errors": "In our tests on 6 cases at interfaces, twice the area moved the lowest segregation energy by 0.04 eV on average (8% of the mean size, and at most 0.11 eV), and the change in the work of separation by 0.07 eV on average (8% of the mean size, and at most 0.18 eV). Harder searches on other potentials found a form over 0.05 eV lower, in the bulk or at the interface, in none of 20 random cases, and on the faces in 4 of 20. None of those tests had a compound wire or SiO2. ", "lab_check": "Too few measurements could be compared to pass or fail our segregation energies at interfaces. Against the only one, a loosely measured enthalpy at Al's interface with Al₂O₃, r²SCAN bound the guest too weakly, by 57% of the measured size.", "clean_interface": {"method": "r²SCAN", "surface_cells_of_wire_and_partner": [4, 1], "angle_between_their_shortest_lattice_vectors_deg": 0.0, "wire_strain_percent": 0, "partner_principal_strains_percent": [2.8, 2.8], "wire_thickness_A": 14.3, "partner_thickness_A": 10.9, "wire_atoms_in_a_full_layer": 12, "wire_atoms_added_at_the_interface": 3, "wires_outer_layers": [{"atoms": 3, "spacing_from_the_partners_first_layer_A": 0.12}, {"atoms": 12, "spacing_from_the_partners_first_layer_A": 2.1}], "pairs_across_the_interface": {"Cu-O": {"shortest_A": 1.81, "within_2.38_A": {"pairs_per_nm2": 18.1, "mean_A": 1.93}}, "Cu-Si": {"shortest_A": 2.73, "within_2.92_A": {"pairs_per_nm2": 9.0, "mean_A": 2.76}}}, "work_of_separation_J_m2": 4.25, "parted_face": "The faces keep the interface's own arrangement or number of atoms, so they aren't both perfect.", "work_of_adhesion_against_a_perfect_face_J_m2": 3.77, "work_of_parting_one_layer_within_the_wire_J_m2": 3.17, "bonds_that_the_partners_bare_face_formed_A": {"O-O": [1.61, 1.61, 1.61]}, "found_by": "learned potentials' searches over translations and the number of the wire's atoms, with the lowest forms relaxed in r²SCAN. The orientation and termination were chosen, and the interface was kept sharp."}, "in_the_perfect_crystal": [{"form": "in place of Cu", "r²SCAN": {"site_without_the_guest": {"neighbours": "12 Cu at a mean 2.53 Å", "Voronoi_volume_A3": 11.4}, "guest_to_neighbours_A": {"Cu": [2.55, 2.55, 2.56, 2.56, 2.56, 2.56, 2.56, 2.56, 2.56, 2.56, 2.56, 2.56]}, "guest_Voronoi_volume_A3": 11.8, "largest_move_of_the_host_A": 0.03, "guest_Bader_charge_e": -0.25, "guest_Hirshfeld_moment_muB": 0.0}, "PBEsol": {"guest_Hirshfeld_moment_muB": 0.0}, "RPBE": {"guest_Hirshfeld_moment_muB": 0.0}}], "at_the_interface": [{"form": "in place of Cu, 3.3 Å from the plane (the tightest site)", "such_places_per_nm2": 4.52, "r²SCAN": {"site_without_the_guest": {"neighbours": "12 Cu at a mean 2.52 Å", "Voronoi_volume_A3": 11.2}, "guest_to_neighbours_A": {"Cu": [2.47, 2.47, 2.52, 2.52, 2.54, 2.55, 2.56, 2.56, 2.56, 2.58, 2.59, 2.6]}, "guest_Voronoi_volume_A3": 11.6, "largest_move_of_the_host_A": 0.09, "guest_Bader_charge_e": -0.22, "guest_Hirshfeld_moment_muB": 0.0, "segregation_energy_eV": -0.1}, "PBEsol": {"guest_Hirshfeld_moment_muB": 0.0}, "RPBE": {"guest_Hirshfeld_moment_muB": 0.0}}, {"form": "in place of Cu, 3.3 Å from the plane", "such_places_per_nm2": 4.52, "r²SCAN": {"site_without_the_guest": {"neighbours": "12 Cu at a mean 2.53 Å", "Voronoi_volume_A3": 11.5}, "guest_to_neighbours_A": {"Cu": [2.49, 2.53, 2.53, 2.54, 2.56, 2.56, 2.57, 2.58, 2.59, 2.59, 2.6, 2.6]}, "guest_Voronoi_volume_A3": 11.9, "largest_move_of_the_host_A": 0.09, "guest_Bader_charge_e": -0.21, "guest_Hirshfeld_moment_muB": 0.0, "segregation_energy_eV": 0.0}}, {"form": "in place of Cu, 3.3 Å from the plane", "such_places_per_nm2": 4.52, "r²SCAN": {"site_without_the_guest": {"neighbours": "12 Cu at a mean 2.53 Å", "Voronoi_volume_A3": 11.5}, "guest_to_neighbours_A": {"Cu": [2.49, 2.53, 2.53, 2.54, 2.57, 2.57, 2.58, 2.58, 2.59, 2.59, 2.6, 2.6]}, "guest_Voronoi_volume_A3": 11.9, "largest_move_of_the_host_A": 0.09, "guest_Bader_charge_e": -0.21, "guest_Hirshfeld_moment_muB": 0.0, "segregation_energy_eV": 0.08}}, {"form": "in place of Cu, 3.3 Å from the plane", "such_places_per_nm2": 4.52, "r²SCAN": {"site_without_the_guest": {"neighbours": "12 Cu at a mean 2.52 Å", "Voronoi_volume_A3": 11.3}, "guest_to_neighbours_A": {"Cu": [2.51, 2.51, 2.53, 2.53, 2.54, 2.55, 2.55, 2.55, 2.55, 2.58, 2.58, 2.63]}, "guest_Voronoi_volume_A3": 11.7, "largest_move_of_the_host_A": 0.08, "guest_Bader_charge_e": -0.23, "guest_Hirshfeld_moment_muB": 0.0, "segregation_energy_eV": 0.24}}, {"form": "in place of Cu, 1.1 Å from the plane", "such_places_per_nm2": 4.52, "r²SCAN": {"site_without_the_guest": {"neighbours": "1 O at a mean 2.05 Å and 10 Cu at a mean 2.59 Å", "Voronoi_volume_A3": 11.9}, "guest_to_neighbours_A": {"O": [2.1], "Cu": [2.55, 2.55, 2.56, 2.57, 2.57, 2.58, 2.64, 2.64, 2.68, 2.78]}, "guest_Voronoi_volume_A3": 12.3, "largest_move_of_the_host_A": 0.11, "guest_Bader_charge_e": 0.17, "guest_Hirshfeld_moment_muB": 1.46, "segregation_energy_eV": 0.25}}, {"form": "in place of Cu, 1.1 Å from the plane", "such_places_per_nm2": 4.52, "r²SCAN": {"site_without_the_guest": {"neighbours": "1 O at a mean 2.03 Å and 10 Cu at a mean 2.58 Å", "Voronoi_volume_A3": 11.7}, "guest_to_neighbours_A": {"O": [2.06], "Cu": [2.54, 2.55, 2.55, 2.57, 2.57, 2.58, 2.63, 2.63, 2.71, 2.78]}, "guest_Voronoi_volume_A3": 12.3, "largest_move_of_the_host_A": 0.13, "guest_Bader_charge_e": 0.17, "guest_Hirshfeld_moment_muB": 1.42, "segregation_energy_eV": 0.4}}, {"form": "in place of Cu, 0.7 Å from the plane, towards the SiO2 (the roomiest site)", "such_places_per_nm2": 4.52, "r²SCAN": {"site_without_the_guest": {"neighbours": "2 O at a mean 1.81 Å and 4 Cu at a mean 2.66 Å", "Voronoi_volume_A3": 13.3}, "guest_to_neighbours_A": {"O": [1.94, 1.95], "Cu": [2.4, 2.4, 2.8, 2.8]}, "guest_Voronoi_volume_A3": 14.0, "largest_move_of_the_host_A": 0.14, "guest_Bader_charge_e": 0.74, "guest_Hirshfeld_moment_muB": 1.74, "segregation_energy_eV": 0.73}}], "lowest_form": {"segregation_energy_eV": {"r²SCAN": -0.1, "PBEsol": -0.09, "RPBE": -0.08}, "agreement": "The methods agree on the sign. In r²SCAN, PBEsol and RPBE the interface binds the guest. They span 0.02 eV, or 20% of the largest."}, "cohesion": {"method": "The cell is parted between its two materials by 13 Å of vacuum, with a dipole correction, and relaxed. The change in the work of separation is the guest's energy on the faces less that in its lowest form at the interface (Rice and Wang's measure), so a positive one strengthens it and a negative one embrittles it. This is ideal brittle parting, with no plasticity, and it matters only as far as the guest gathers there. r²SCAN relaxed 3 of the potential's forms on the faces. The two materials stay joined at the cell's second interface.", "lab_check": "This sort missed its lab check, of the sign of a guest's effect on adhesion. With the guest in the lowest form that counted on either face, r²SCAN (in some cases r²SCAN+rVV10) had the right sign in 12 of 13 cases where it lowers a measured adhesion, and in 6 of 11 where it raises one (3 of 11 before we found values on oxides' faces unsound, and stopped counting them). With the guest kept on the wire's face those were 9 of 13 and 9 of 11. Most of the measurements are loose, and a bare face can be far more reactive than a real one.", "doubts": ["The bare oxygen-rich face is far more reactive than a real one, and the lowest way of pairing its oxygens wasn't searched for.", "Some of these results are doubtful; see the notes after them."], "with_the_guest_on_the_face_of_the_wire": {"form": "in place of Cu, 1.9 Å beneath the outermost plane of the face of Cu, which is only of adatoms", "r²SCAN": {"site_without_the_guest": {"neighbours": "12 Cu at a mean 2.51 Å", "Voronoi_volume_A3": 11.1}, "guest_to_neighbours_A": {"Cu": [2.43, 2.43, 2.43, 2.55, 2.55, 2.56, 2.57, 2.58, 2.58, 2.58, 2.58, 2.58]}, "guest_Voronoi_volume_A3": 11.5, "largest_move_of_the_host_A": 0.11, "guest_Bader_charge_e": -0.2, "guest_Hirshfeld_moment_muB": 0.0, "change_in_work_function_eV": -0.29, "segregation_energy_eV": -0.43}, "PBEsol": {"guest_Hirshfeld_moment_muB": 0.0}, "RPBE": {"guest_Hirshfeld_moment_muB": 0.0}, "change_in_work_of_separation_eV_per_guest": {"r²SCAN": -0.33, "PBEsol": -0.3, "RPBE": -0.35}, "at_this_coverage": {"r²SCAN": {"J_m2": -0.08, "percent_of_the_clean_work": -1.9}}, "agreement": "The methods agree on the sign. In r²SCAN, PBEsol and RPBE it lowers the work of this parting, which may not be the easiest. They span 0.05 eV, or 14% of the largest."}, "with_the_guest_on_the_face_of_the_other_material": "No value is given. That parting may be the easier one.", "notes_on_the_results": {"doubts": ["The clean Cu parts more easily within itself, so this isn't where the joint would break, and its own atoms may also gain by staying on the other face."]}}, "structure": {"about": "The lowest form at the interface, relaxed in r²SCAN, in Å, from the guest outwards. The interface is normal to z.", "cell": [[7.585, 4.379, 0.0], [-7.585, 4.379, 0.0], [0.928, 1.624, 25.148]], "atoms": "Ru 0.00 0.00 0.00; Cu 1.27 -0.71 1.99; Cu 0.01 1.47 1.99; Cu -2.52 0.03 0.02; Cu -1.24 -2.20 0.02; Cu 1.28 -2.20 -0.04; Cu -1.27 2.21 -0.04; Cu 0.02 -1.46 -2.10; Cu 1.30 0.75 -2.07; Cu -1.25 0.75 -2.11; Cu 2.58 0.03 0.04; Cu 1.31 2.23 0.04; Cu -1.24 -0.72 2.17; Cu -2.50 -1.44 -2.06; Cu 2.55 -1.44 -2.06; Cu 0.03 2.93 -2.06; Cu 0.01 -2.90 2.15; Cu -2.52 1.48 2.15; Cu 2.56 1.49 2.16; Cu -3.81 -0.71 1.92; Cu -1.28 3.69 1.94; Cu -3.77 0.75 -2.06; Cu -1.24 -3.64 -2.06; Cu -3.78 -2.18 -0.05; Cu 0.03 1.47 -4.13; Cu 1.28 -3.64 -2.09; Cu -1.24 -0.72 -4.15; Cu 1.29 -0.72 -4.14; Cu 3.83 -2.16 0.03; Cu 3.82 0.74 -2.09; Cu 1.26 3.66 2.15; Cu 3.80 -0.74 2.15; O -1.65 -0.92 4.13; Cu 1.91 -1.83 4.04; Cu -0.67 2.58 4.04; O -2.21 1.63 4.18; O 0.33 -2.72 4.18; Cu 5.05 0.00 -0.03; Cu -5.06 0.00 -0.03; Cu -2.51 1.47 -4.15; Cu 0.02 -2.92 -4.15; Cu 2.56 1.47 -4.15; O 2.81 1.63 4.19; Si -1.85 0.35 5.11; Cu -3.23 -1.82 4.01; O 3.46 -0.90 4.15; O 0.90 3.49 4.14; Cu -5.04 1.44 1.93; Cu 5.06 1.44 1.93; Cu -2.49 -2.91 -4.13; Cu -3.76 -0.71 -4.14; Cu -5.04 -1.44 -2.09; Cu 2.56 -2.91 -4.13; Cu 5.07 -1.45 -2.09; Cu 3.82 -0.72 -4.15; O -0.47 0.70 5.90; Si 3.21 0.37 5.12; Cu 0.04 0.01 -6.21; O 2.05 -0.02 6.19; Cu -1.22 2.19 -6.19; Cu 1.31 -2.18 -6.19; Cu -1.24 -2.19 -6.21; Cu -2.49 0.00 -6.22; Cu 1.29 2.19 -6.21; Cu 2.56 0.00 -6.22; O -3.01 0.01 6.18; Si 0.66 0.26 6.97; O 4.57 0.75 5.92; Cu -7.55 0.02 0.02; Cu -3.75 -2.18 -6.19; Cu -6.30 -0.72 -4.15; Cu 3.81 -2.18 -6.21; Cu 6.35 -0.72 -4.14; Cu 0.03 -4.38 -6.23; O 0.21 -1.11 7.67; Cu -5.02 0.01 -6.20; Cu 5.09 0.01 -6.20; O -5.53 0.74 5.91; O 0.85 1.46 8.03; Si -4.40 0.28 6.97; Cu 0.04 -1.47 -8.22; Cu -1.21 0.75 -8.27; Cu 1.29 0.74 -8.29; Si -6.91 0.38 5.11; O -2.32 3.27 7.66; O 2.74 3.27 7.66; Cu 0.02 2.89 -8.31; Cu -2.50 -1.48 -8.31; Cu 2.55 -1.48 -8.31; Si -0.74 -1.82 8.77; Si 5.71 0.28 6.97; Cu 1.32 -3.62 -8.27; Cu -3.76 0.73 -8.29; Cu -1.24 -3.64 -8.29; Cu 3.85 0.75 -8.27; O -4.21 1.46 8.04; Si 1.79 2.55 8.76; O 7.09 0.02 6.17; O -1.69 -0.71 9.44; Si -3.27 2.56 8.76; Cu -5.02 -1.47 -8.22; Cu 5.10 -1.47 -8.22; O 3.37 -0.71 9.44; O 5.90 1.45 8.05; O 0.83 3.67 9.43; O 0.20 -2.55 9.86; O -2.32 1.83 9.85; Cu -1.28 -0.73 -10.19; O 2.73 1.83 9.84; Cu 1.32 -0.77 -10.29; Cu -2.42 1.43 -10.27; Cu 0.11 -2.95 -10.27; Cu 2.63 1.43 -10.27; Si -1.85 0.46 10.55; Cu 0.11 1.51 -10.64; Cu 3.77 -0.73 -10.19; Cu -3.74 -0.77 -10.29; Si 3.21 0.45 10.55; O -0.42 0.71 11.25; Cu -2.42 -2.87 -10.64; Cu 2.64 -2.87 -10.64; Si 0.68 4.83 10.56; O -0.07 -0.23 -11.66; O 2.10 -0.02 11.62; O -2.96 -0.01 11.62; Cu -6.34 -0.73 -10.19; Cu 6.38 -0.77 -10.29; O 4.64 0.71 11.25; O 1.79 1.67 -12.00; O -0.74 -2.71 -12.00; Si 0.67 0.23 12.35; O -0.43 4.36 11.62; O -5.47 0.71 11.25; O -3.27 1.67 -12.00; O 4.99 -0.23 -11.66; O -5.13 -0.23 -11.66; Si -4.39 0.23 12.35; Si 5.73 0.23 12.35"}, "run_times": ["relaxations with the learned potential PET-MAD, which propose the guest's sites, 3 runs (108 to 138 atoms): 247 to 442 s each on 16 vCPUs (AMD EPYC, Intel Xeon).", "r²SCAN relaxation, 4 runs (108 to 138 atoms): 102 to 565 s each on 8 vCPUs (AMD EPYC).", "r²SCAN relaxation, 10 runs (108 to 138 atoms): 216 to 1,030 s each on 16 vCPUs (AMD EPYC, Intel Xeon).", "r²SCAN single point, with a search for lower electronic states, in the DFT code, 2 runs (108 to 138 atoms): 44 s each on one H200.", "r²SCAN single point, with a search for lower electronic states, in the DFT code, 2 runs (108 to 138 atoms): 839 to 2,825 s each on 16 vCPUs (AMD EPYC, Intel Xeon).", "PBEsol stresses of the perfect crystal, for its lattice, in the DFT code (1 atoms): 4 s on 16 vCPUs (AMD EPYC).", "PBEsol single point, with a search for lower electronic states, in the DFT code, 6 runs (108 to 138 atoms): 25 to 45 s each on one H100.", "PBEsol single point, with a search for lower electronic states, in the DFT code (108 atoms): 24 s on one H200.", "RPBE stresses of the perfect crystal, for its lattice, in the DFT code (1 atoms): 5 s on 16 vCPUs (AMD EPYC).", "RPBE single point, with a search for lower electronic states, in the DFT code, 4 runs (108 to 138 atoms): 31 to 62 s each on one H100.", "RPBE single point, with a search for lower electronic states, in the DFT code, 3 runs (108 to 138 atoms): 30 to 48 s each on one H200.", "r²SCAN single point, with a search for lower electronic states, in the DFT code, 9 runs (138 atoms): 43 to 73 s each on one H100.", "r²SCAN relaxation, 5 runs (138 atoms): 20 to 34 s each on one H100."]}